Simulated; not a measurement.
{"defect": "a vacancy of In", "place": "3.3 Å into the In₀.₅Ga₀.₅As from interface 2, the lower cation-terminated (001) face of In₀.₅Ga₀.₅As under Al₂O₃", "stack": "Al₂O₃ on cation-terminated In₀.₅Ga₀.₅As(001)", "series": ["the In vacancy in a stack of Al₂O₃ on cation-terminated In₀.₅Ga₀.₅As(001), by its depth at interface 2, the lower cation-terminated (001) face of In₀.₅Ga₀.₅As under Al₂O₃"], "model": "The clean cell has 262 atoms and is 11.8 × 11.7 Å in the plane. It repeats 19 Å of In₀.₅Ga₀.₅As and 13 Å of amorphous Al₂O₃, with no vacuum. The cell is a periodic stack of 19 Å of In₀.₅Ga₀.₅As(001), at its own r²SCAN lattice in the plane, and 13 Å of amorphous Al₂O₃, of about 3.2 g/cm³. The alloy is ordered, with In and Ga in alternate planes that are normal to the interface. The channel's two faces have 19 In–O, 14 Ga–O and 2 Ga–H bonds. The film has just enough oxygen to close every shell. The learned potentials NEP89 and PET-MAD melted the film and cooled it over about 140 ps, with restraints that kept the faces' chosen bonds, the layers and a small dipole, and kept it from crystallising. It was chosen from several such quenches for a clean gap and a weak field in the channel, in r²SCAN. r²SCAN made and undid 12 defects in it, to let it settle, and relaxed its atoms and its period. A real interface has many local structures, and this is only one model. The disorder of so small a cell leaves a built-in field of about 0.5 V/nm in the film, in HSE06, which shifts its levels with depth.", "method": "Plane-wave PAW DFT in our DFT code, with waves that fade out about a cutoff of 510 eV and end at 561, the one k-point (¼, ¼, ¼) and 0.01 eV of Gaussian smearing. The meta-GGA r²SCAN and the screened hybrid HSE06 each relaxed all the atoms, at a fixed lattice. The learned potential PET-MAD, which knows no charge, relaxed 98 starts near this site and proposed 32 forms. Rough neutral single points, and then the relaxed states' orbitals, suggested which charges could be stable with the Fermi level between about -0.2 and 1.2 eV on HSE06's scale below. No charge past ±4 was tried, nor past ±2 in a cell that differs from the clean one only by an O atom or an added H. r²SCAN relaxed the likeliest forms, and some that were built by rule, with the charge +3, +2, +1, 0, −1, −2 or −3. In each charge that it held, it also relaxed any new form among the lowest two that another learned potential found from those forms and 32 or more distortions. That search had two rounds, whose starts and forms are counted together, repeats included. The second had more and other distortions, and handed up to twice as many forms to r²SCAN. In the end each charge's Gaussian was moved across the layers from the defect's centre, by its fitted dipole over that charge and by 4 Å at most. The dipole was fitted again there, and that correction is the one used unless it gave a lower energy. The forms were then ranked again. HSE06 relaxed the lowest of them and further starts, with the charge +3, +2, +1, 0, −1, −2 or −3. Each charge's lowest state was then solved again, in every functional, with a free spin and a search for lower electronic states. A charge counts only if it stays at the defect. Its periodic images are removed by this study's own solution of Komsa and Pasquarello's model, with a Gaussian charge and a fitted dipole between layers of calculated permittivity, lined up at the far atoms. As a check, HSE06 relaxed each state again in a cell of twice the area, without that search. A layer's band edges are calculated apart, in the same functional on a k-mesh, and lined up by the potential at its inner atoms. They are the bulk material's, and lack a thin layer's confinement, though a monolayer's are those of the lone sheet. A crystal's have r²SCAN's shift from spin–orbit coupling, which nothing else has, and a glass's lie in the tails of its bands. No energy has vibrations or temperature.", "known_errors": "Against 10 measured levels of dangling bonds at Si and SiC under SiO₂, HSE06 was 0.58 eV off on average (28% of the gap). That failed our check, as it did no better between like cases than predicting no change. On Si its +1/0 levels were on average 0.31 eV too low (28%), and its 0/−1 levels 0.13 eV too high (12%). On SiC those of a C adatom over a second-layer C, which may not be the measured centre, were 2.01 eV too high (62%). Against 46 measured levels of main-group defects in bulk crystals, placed in the middle of such stacks' channels, HSE06 gave a value for 43, and was 0.13 eV off on average (7% of the gap). That missed our marks, but beat predicting no change between like cases. Against 24 measured levels of transition metals placed likewise, HSE06 was 0.18 eV off on average (13% of the gap). That passed our check. Against 9 measured levels in insulators, which are less surely assigned, HSE06 gave a value for 7, and was 0.54 eV off on average (8% of the insulator's calculated gap), mostly too low. That missed our marks, but beat predicting no change between like cases. Against 36 measured valence offsets at insulators, HSE06 was 0.73 eV off on average (36% of their size), mostly too low. That missed our marks, but beat predicting no change between like cases. HSE06's isotropic hyperfine couplings were a median of 22% from 9 measured ones. That missed our marks, but beat predicting no change between like cases. This stack's HSE06 barrier for holes from In₀.₅Ga₀.₅As into amorphous Al₂O₃, as a mean over its interfaces, is 0.50 eV (19%) under one laboratory's measurement. This stack's HSE06 barrier for electrons from the valence edge of In₀.₅Ga₀.₅As into amorphous Al₂O₃, as a mean over its interfaces, is 0.08 eV (2%) under the median of 2 laboratories' measurements. A 4×4 k-mesh moved r²SCAN's formation energies of seven defects by up to 0.03 eV (about 1%) in a stack on Si that is 12 Å wide, and a Si vacancy's by 0.18 eV (about 5%) in one of 11 Å. The search for forms had one round unless the method says two, and it can miss a lower one, above all in a glass. After one round, a harder search put some charge over 0.1 eV lower in r²SCAN in 18 of 70 random defects, by 0.55 eV on average (19% of those formation energies) and up to 1.3. After two, a third round did so in 8 of 50 others, by 0.47 eV on average (23% of those formation energies) and up to 1.0. A state with fewer than two unpaired electrons had our DFT code's light search for lower electronic states, and its standard one lowered none of 180 such states. In 139 defects, VASP's r²SCAN levels on the same structures differed by 0.02 eV on average (0.8% of the first layer's HSE06 gap).", "notes": ["In HSE06's charge +3, +2 and +1 a neighbouring As has moved into the vacant site and left its own, which makes another defect. So a level between such a charge and another joins two different defects.", "In HSE06 these atoms have left their sites in the clean stack, by up to 2.8 Å: in charge 0 and −1, Ga2. The energies and levels of such a charge include that rearrangement.", "In HSE06's charge +3, +2, 0 and −1 one of the stack's own H atoms has left its bond (Ga2–H122), which makes another defect. Its energy and levels include that reaction.", "At a level outside the gap of In₀.₅Ga₀.₅As, one of the two charges would in time give its carrier to those bands. It stays at the defect here, since this thin cell's gap is wider or its own atoms hold it."], "conventions": "Edges, levels and orbitals count from each functional's own valence edge of In₀.₅Ga₀.₅As, where that layer comes nearest to the defect. A formation energy has the Fermi level there, and exchanges atoms with tetragonal In. A solid element has its r²SCAN structure, a dense k-mesh, and no spin unless it's Cr, Mn, Fe, Co or Ni. A hybrid's energy for a metal is a doubtful zero, as the program often warned there of an unstable state, and its search lowered Co and Ni by 0.1 to 0.3 eV an atom. Atoms keep their numbers in the clean stack. The near atoms' places count from the defect's centre, with z across the layers. Each is at its periodic image nearest that, so a bond may cross the cell's edge. An IAO charge is an atom's charge in our DFT code's intrinsic atomic orbitals. A distortion includes any shift of whole layers against each other, which so small a cell can exaggerate.", "the_site_in_the_clean_stack_in_HSE06": {"atoms": [{"atom": "In17", "bonds_angstrom": ["As 2.596", "As 2.635", "As 2.642", "As 2.655"], "bond_angles_degrees": [102.3, 104.9, 107.9, 111.3, 113.7, 116.7], "iao_charge": 0.28}], "distances_between_its_neighbours_angstrom": [4.08, 4.19, 4.27, 4.32, 4.43, 4.47]}, "band_edges_eV": {"HSE06": {"In₀.₅Ga₀.₅As": {"valence": 0.0, "conduction": 0.52}, "amorphous Al₂O₃": {"valence": -1.91, "conduction": 3.53}}, "HISS": {"In₀.₅Ga₀.₅As": {"valence": 0.0, "conduction": 0.84}, "amorphous Al₂O₃": {"valence": -2.39, "conduction": 4.11}}, "TASK": {"In₀.₅Ga₀.₅As": {"valence": 0.0, "conduction": 0.83}, "amorphous Al₂O₃": {"valence": -1.43, "conduction": 4.69}}, "r²SCAN": {"In₀.₅Ga₀.₅As": {"valence": 0.0, "conduction": 0.19}, "amorphous Al₂O₃": {"valence": -1.3, "conduction": 3.07}}, "G₀W₀ from HSE06, in the bulk crystal, on HSE06's scale, with no like correction to the defect's levels": {"known_error": "G₀W₀'s edges aren't shown to be better than the hybrids'. It has no vertex terms or vibrations, its gap of Si is 1.41 eV, or 26% over the 1.12 measured at room temperature, and a start from r²SCAN made seven crystals' gaps 6 to 15% narrower.", "In₀.₅Ga₀.₅As": {"valence": -0.53, "conduction": 0.14}}}, "lowest held charges as the Fermi level rises through the gap of In₀.₅Ga₀.₅As": {"HSE06": ["+3", "+1", "−1"], "HISS": ["+3", "+1", "−1"], "TASK": ["−1"], "r²SCAN": ["−1"]}, "charge_transition_levels": [{"charges": "+3/+2", "eV": {"HSE06": 0.49, "HISS": 0.64, "TASK": 0.5, "r²SCAN": 0.23}, "against In₀.₅Ga₀.₅As": {"in the gap": ["HSE06", "HISS", "TASK"], "over the conduction edge": ["r²SCAN"]}, "in_HSE06": {"both_charges_can_be_the_lowest": false, "mass_weighted_distortion_angstrom_root_u": 17.0, "note": "The two charges differ in their bonds, so the distortion and any relaxation energy include that rebonding, which may have a barrier.", "from the edges of In₀.₅Ga₀.₅As, eV": {"over_valence": 0.49, "under_conduction": 0.03}, "from the edges of amorphous Al₂O₃, eV": {"over_valence": 2.4, "under_conduction": 3.04}, "eV in a cell of twice the area": 0.36}}, {"charges": "+3/+1", "eV": {"HSE06": 0.05, "HISS": 0.16, "TASK": -0.03, "r²SCAN": -0.14}, "against In₀.₅Ga₀.₅As": {"in the gap": ["HSE06", "HISS"], "under the valence edge": ["TASK", "r²SCAN"]}, "in_HSE06": {"both_charges_can_be_the_lowest": true, "mass_weighted_distortion_angstrom_root_u": 36.6, "note": "The two charges differ in their bonds, so the distortion and any relaxation energy include that rebonding, which may have a barrier.", "from the edges of In₀.₅Ga₀.₅As, eV": {"over_valence": 0.05, "under_conduction": 0.47}, "from the edges of amorphous Al₂O₃, eV": {"over_valence": 1.96, "under_conduction": 3.48}, "eV in a cell of twice the area": -0.01}}, {"charges": "+2/+1", "eV": {"HSE06": -0.39, "HISS": -0.31, "TASK": -0.57, "r²SCAN": -0.5}, "against In₀.₅Ga₀.₅As": {"under the valence edge": ["HSE06", "HISS", "TASK", "r²SCAN"]}, "in_HSE06": {"both_charges_can_be_the_lowest": false, "mass_weighted_distortion_angstrom_root_u": 35.5, "note": "The two charges differ in their bonds, so the distortion and any relaxation energy include that rebonding, which may have a barrier.", "from the edges of In₀.₅Ga₀.₅As, eV": {"over_valence": -0.39, "under_conduction": 0.91}, "from the edges of amorphous Al₂O₃, eV": {"over_valence": 1.52, "under_conduction": 3.91}, "at the fixed atoms of charge +2": {"vertical_level_eV": 0.07, "relaxation_energy_eV": 0.45}, "eV in a cell of twice the area": -0.37}}, {"charges": "+1/0", "eV": {"HSE06": 0.5, "HISS": 0.5, "TASK": 0.1, "r²SCAN": 0.19}, "against In₀.₅Ga₀.₅As": {"in the gap": ["HSE06", "HISS", "TASK", "r²SCAN"]}, "in_HSE06": {"both_charges_can_be_the_lowest": false, "mass_weighted_distortion_angstrom_root_u": 35.8, "note": "The two charges differ in their bonds, so the distortion and any relaxation energy include that rebonding, which may have a barrier.", "from the edges of In₀.₅Ga₀.₅As, eV": {"over_valence": 0.5, "under_conduction": 0.02}, "from the edges of amorphous Al₂O₃, eV": {"over_valence": 2.41, "under_conduction": 3.03}, "eV in a cell of twice the area": 0.47}}, {"charges": "+1/−1", "eV": {"HSE06": 0.16, "HISS": 0.26, "TASK": -0.11, "r²SCAN": -0.08}, "against In₀.₅Ga₀.₅As": {"in the gap": ["HSE06", "HISS"], "under the valence edge": ["TASK", "r²SCAN"]}, "in_HSE06": {"both_charges_can_be_the_lowest": true, "mass_weighted_distortion_angstrom_root_u": 36.1, "note": "The two charges differ in their bonds, so the distortion and any relaxation energy include that rebonding, which may have a barrier.", "from the edges of In₀.₅Ga₀.₅As, eV": {"over_valence": 0.16, "under_conduction": 0.36}, "from the edges of amorphous Al₂O₃, eV": {"over_valence": 2.07, "under_conduction": 3.37}, "eV in a cell of twice the area": 0.16}}, {"charges": "0/−1", "eV": {"HSE06": -0.19, "HISS": 0.02, "TASK": -0.32, "r²SCAN": -0.36}, "against In₀.₅Ga₀.₅As": {"under the valence edge": ["HSE06", "TASK", "r²SCAN"], "in the gap": ["HISS"]}, "in_HSE06": {"both_charges_can_be_the_lowest": false, "mass_weighted_distortion_angstrom_root_u": 5.9, "from the edges of In₀.₅Ga₀.₅As, eV": {"over_valence": -0.19, "under_conduction": 0.71}, "from the edges of amorphous Al₂O₃, eV": {"over_valence": 1.72, "under_conduction": 3.71}, "at the fixed atoms of charge 0": {"vertical_level_eV": 0.34, "relaxation_energy_eV": 0.53}, "eV in a cell of twice the area": -0.15}}], "U = E(q+1) + E(q−1) − 2E(q), in eV, by q": {"+2": {"HSE06": -0.88, "HISS": -0.95, "TASK": -1.07, "r²SCAN": -0.73}, "+1": {"HSE06": 0.88, "HISS": 0.81, "TASK": 0.67, "r²SCAN": 0.69}, "0": {"HSE06": -0.68, "HISS": -0.47, "TASK": -0.43, "r²SCAN": -0.54}, "−1": {"r²SCAN": 1.89}}, "charge_states": [{"charge": "+3", "formation_energy_eV": {"HSE06": 1.97, "HISS": 2.11, "r²SCAN": 2.73}, "in_HSE06": {"net_spin_moment_mu_B": 0, "atoms": [{"atom": "As9", "bonds_angstrom": {"As30": 2.495, "As25": 2.513, "As14": 2.522}, "bond_angles_degrees": [101.4, 103.1, 108.2], "iao_charge": 0.15, "iao_charge_in_the_clean_stack": -0.21}, {"atom": "As30", "bonds_angstrom": {"Ga22": 2.493, "As9": 2.495, "Ga38": 2.508, "In33": 2.706}, "bond_angles_degrees": [103.2, 104.1, 108.7, 108.9, 109.3, 121.2], "iao_charge": -0.05, "iao_charge_in_the_clean_stack": -0.17}, {"atom": "As25", "bonds_angstrom": {"As9": 2.513, "Ga20": 2.528, "Ga34": 2.579, "In35": 2.696}, "bond_angles_degrees": [104.5, 107.5, 108.9, 109.5, 111.9, 114.5], "iao_charge": -0.05, "iao_charge_in_the_clean_stack": -0.17}, {"atom": "As14", "bonds_angstrom": {"Ga24": 2.507, "As9": 2.522, "Ga6": 2.555, "In3": 2.68}, "bond_angles_degrees": [100.4, 102.9, 105.2, 114.1, 116.4, 118.0], "iao_charge": -0.09, "iao_charge_in_the_clean_stack": -0.2}, {"atom": "In1", "bonds_angstrom": {"O251": 2.065, "O119": 2.07, "O121": 2.199, "As16": 2.64}, "bond_angles_degrees": [83.9, 92.6, 99.0, 100.6, 106.2, 157.5], "iao_charge": 1.03, "iao_charge_in_the_clean_stack": 0.89}, {"atom": "Ga2", "bonds_angstrom": {"O118": 1.798, "O249": 1.853, "As10": 2.515}, "bond_angles_degrees": [105.6, 122.2, 131.9], "iao_charge": 0.89, "iao_charge_in_the_clean_stack": 0.48}, {"atom": "H122", "bonds_angstrom": {"Ga18": 1.582}, "iao_charge": -0.14, "iao_charge_in_the_clean_stack": -0.14}, {"atom": "Ga18", "bonds_angstrom": {"H122": 1.582, "As26": 2.443, "As27": 2.448, "As12": 2.454}, "bond_angles_degrees": [105.8, 105.8, 106.0, 110.2, 111.0, 117.2], "iao_charge": 0.11, "iao_charge_in_the_clean_stack": 0.1}], "distances_across_the_defect_angstrom": {"As9–As30": 2.49, "As9–As25": 2.51, "As9–As14": 2.52, "As30–As25": 3.88, "As30–As14": 3.93, "As25–As14": 4.08}, "new_bonds_angstrom": {"Ga2–O249": 1.85, "As9–As14": 2.52, "As9–As25": 2.51, "As9–As30": 2.49, "Ga18–H122": 1.58, "O165–Al213": 2.06}, "broken_bonds_angstrom": {"In1–As9": 4.31, "Ga2–As9": 4.57, "Ga2–H122": 4.18, "As9–Ga18": 4.12, "Al148–O249": 2.99}, "largest_move_of_a_host_atom_angstrom": {"within 5 Å": 3.83, "beyond": 0.99}, "localised_orbitals": [{"eV": 1.06, "spin": "both", "filling": 0.0, "share_on_the_near_atoms": 0.42, "largest_shares": {"As9": 0.11, "As14": 0.06, "As25": 0.05, "As10": 0.05}}, {"eV": 1.35, "spin": "both", "filling": 0.0, "share_on_the_near_atoms": 0.42, "largest_shares": {"As9": 0.09, "As30": 0.05, "As14": 0.04, "In3": 0.04}}], "included_correction_for_periodic_images_eV": 0.42, "near_atoms_angstrom": {"As9": [-0.03, -0.08, -0.16], "As25": [1.42, 1.3, 1.36], "As30": [-1.51, -1.23, 1.5], "As14": [-1.62, 1.47, -1.35], "H122": [1.94, -2.29, -0.9], "O118": [0.94, 0.93, -3.59], "Ga22": [-2.87, -2.76, 0.08], "Ga20": [2.91, 2.72, -0.11], "Ga6": [-2.81, -0.08, -3.0], "Ga18": [2.89, -2.95, 0.18], "Ga34": [2.9, -0.07, 2.96], "In35": [-0.03, 2.9, 2.97], "In33": [0.0, -2.9, 3.0], "Ga24": [-3.04, 2.86, 0.18], "Ga38": [-3.03, 0.07, 3.01], "O126": [-1.44, -1.12, -3.96], "In3": [-0.51, 3.39, -2.86], "In1": [0.29, -3.21, -3.1], "As16": [-1.27, -4.13, -1.18], "Ga2": [2.71, 0.69, -3.73], "As26": [4.31, -1.46, 1.48], "O121": [1.31, -1.71, -4.34], "As10": [4.31, 1.44, -1.94], "As27": [1.64, -4.44, 1.66], "O119": [1.68, -4.73, -3.23], "O251": [-0.61, -3.74, -4.88], "O249": [3.0, 0.0, -5.43], "As12": [4.42, -4.39, -1.09]}}, "change of HSE06's formation energy in a cell of twice the area, eV": 0.06, "higher_forms_without_the_electronic_search": {"r²SCAN": [{"eV_higher": 0.26, "net_spin_moment_mu_B": 0, "new_bonds_angstrom": {"Ga8–O175": 2.08, "As9–As14": 2.52, "As9–As25": 2.53, "As9–As30": 2.49, "Al220–O228": 1.96}, "broken_bonds_angstrom": {"In1–As9": 4.41, "Ga2–As9": 3.38, "As9–Ga18": 4.53}}, {"eV_higher": 0.33, "net_spin_moment_mu_B": 0, "new_bonds_angstrom": {"Ga8–O175": 2.12, "As9–As14": 2.53, "As9–As25": 2.53, "As9–As30": 2.5, "Al220–O228": 1.97}, "broken_bonds_angstrom": {"In1–As9": 4.41, "Ga2–As9": 4.02, "As9–Ga18": 4.51}}, {"eV_higher": 0.47, "net_spin_moment_mu_B": 0, "new_bonds_angstrom": {"As9–As14": 2.54, "As9–As25": 2.53, "As9–As30": 2.5}, "broken_bonds_angstrom": {"In1–As9": 4.43, "Ga2–As9": 3.82, "As9–Ga18": 4.57}}, {"eV_higher": 1.98, "net_spin_moment_mu_B": 0, "new_bonds_angstrom": {"In3–O118": 2.36, "Ga8–O175": 2.03, "As9–As14": 2.48, "As9–As25": 2.44, "As14–As30": 2.54, "Al143–O184": 2.08, "Al220–O228": 1.94}, "broken_bonds_angstrom": {"In1–As9": 4.37, "In3–As14": 4.04, "Ga6–As14": 2.97, "As9–Ga18": 3.85, "In99–O184": 2.78}}]}}, {"charge": "+2", "formation_energy_eV": {"HSE06": 2.46, "HISS": 2.75, "r²SCAN": 2.95}, "in_HSE06": {"net_spin_moment_mu_B": 1, "atoms": [{"atom": "As9", "bonds_angstrom": {"As25": 2.488, "As14": 2.514, "Ga2": 2.643, "As30": 2.795}, "bond_angles_degrees": [91.3, 92.0, 96.8, 98.1, 113.5, 163.2], "iao_charge": 0.12, "iao_charge_in_the_clean_stack": -0.21}, {"atom": "As30", "bonds_angstrom": {"Ga22": 2.475, "Ga38": 2.501, "In33": 2.663, "As9": 2.795}, "bond_angles_degrees": [104.9, 105.8, 107.4, 109.1, 109.4, 119.4], "iao_charge": -0.09, "iao_charge_in_the_clean_stack": -0.17}, {"atom": "As25", "bonds_angstrom": {"As9": 2.488, "Ga20": 2.514, "Ga34": 2.579, "In35": 2.676}, "bond_angles_degrees": [103.9, 106.9, 109.3, 110.2, 112.6, 113.9], "iao_charge": -0.05, "iao_charge_in_the_clean_stack": -0.17}, {"atom": "As14", "bonds_angstrom": {"Ga24": 2.514, "As9": 2.514, "Ga6": 2.615, "In3": 2.66}, "bond_angles_degrees": [101.3, 105.5, 106.0, 110.7, 114.8, 118.2], "iao_charge": -0.08, "iao_charge_in_the_clean_stack": -0.2}, {"atom": "In1", "bonds_angstrom": {"O251": 2.052, "O119": 2.066, "O121": 2.199, "As16": 2.664}, "bond_angles_degrees": [85.9, 92.8, 100.1, 100.4, 105.5, 155.9], "iao_charge": 1.04, "iao_charge_in_the_clean_stack": 0.89}, {"atom": "Ga2", "bonds_angstrom": {"O118": 1.787, "As10": 2.538, "As9": 2.643}, "bond_angles_degrees": [98.9, 122.0, 136.1], "iao_charge": 0.56, "iao_charge_in_the_clean_stack": 0.48}, {"atom": "H122", "bonds_angstrom": {"Ga18": 1.587}, "iao_charge": -0.14, "iao_charge_in_the_clean_stack": -0.14}, {"atom": "Ga18", "bonds_angstrom": {"H122": 1.587, "As26": 2.444, "As27": 2.451, "As12": 2.456}, "bond_angles_degrees": [106.3, 106.7, 107.2, 110.4, 111.0, 114.8], "iao_charge": 0.11, "iao_charge_in_the_clean_stack": 0.1}], "distances_across_the_defect_angstrom": {"As9–As25": 2.49, "As9–As14": 2.51, "As9–As30": 2.8, "As30–As14": 3.98, "As30–As25": 4.0, "As25–As14": 4.18}, "new_bonds_angstrom": {"As9–As14": 2.51, "As9–As25": 2.49, "As9–As30": 2.8, "Ga18–H122": 1.59, "O165–Al213": 2.06}, "broken_bonds_angstrom": {"In1–As9": 4.47, "Ga2–H122": 3.23, "As9–Ga18": 4.14}, "largest_move_of_a_host_atom_angstrom": {"within 5 Å": 3.81, "beyond": 0.2}, "hirshfeld_spins": {"As30": 0.26, "Ga2": 0.13, "As9": 0.1, "As10": 0.09}, "hyperfine_couplings_MHz": [{"atom": "Ga2", "isotope": "Ga-69", "isotropic": 1068.7, "principal_values": [1035.8, 1047.3, 1123.0]}, {"atom": "As9", "isotope": "As-75", "isotropic": 810.9, "principal_values": [757.5, 809.5, 865.6]}, {"atom": "As30", "isotope": "As-75", "isotropic": 348.8, "principal_values": [253.3, 258.9, 534.2]}, {"atom": "In7", "isotope": "In-115", "isotropic": 352.7, "principal_values": [335.9, 339.6, 382.6]}], "localised_orbitals": [{"eV": -0.63, "spin": "up", "filling": 1.0, "share_on_the_near_atoms": 0.4, "largest_shares": {"As30": 0.14, "Ga2": 0.08, "As9": 0.07, "As10": 0.06}}, {"eV": 0.0, "spin": "down", "filling": 0.0, "share_on_the_near_atoms": 0.53, "largest_shares": {"As30": 0.18, "Ga2": 0.12, "As9": 0.09, "As10": 0.09}}, {"eV": 0.88, "spin": "down", "filling": 0.0, "share_on_the_near_atoms": 0.39, "largest_shares": {"In7": 0.1, "As9": 0.09, "As30": 0.07, "As15": 0.05}}, {"eV": 1.06, "spin": "up", "filling": 0.0, "share_on_the_near_atoms": 0.53, "largest_shares": {"As9": 0.13, "As14": 0.08, "As25": 0.07, "Ga2": 0.06}}], "included_correction_for_periodic_images_eV": 0.2, "near_atoms_angstrom": {"As9": [0.24, 0.17, -0.25], "As30": [-1.44, -1.22, 1.5], "As25": [1.54, 1.44, 1.44], "As14": [-1.55, 1.53, -1.37], "Ga2": [1.97, 0.77, -2.16], "H122": [2.01, -2.18, -0.82], "O118": [0.82, 0.95, -3.52], "Ga22": [-2.81, -2.71, 0.07], "Ga6": [-2.75, -0.1, -3.02], "In33": [0.02, -2.87, 3.0], "Ga24": [-2.98, 2.88, 0.2], "Ga18": [2.96, -2.92, 0.21], "In35": [-0.01, 2.95, 3.01], "Ga34": [2.96, -0.05, 3.0], "Ga20": [3.06, 2.9, 0.07], "Ga38": [-2.94, 0.06, 3.03], "O126": [-1.41, -1.16, -3.97], "As16": [-1.25, -4.09, -1.24], "In3": [-0.48, 3.44, -2.87], "In1": [0.31, -3.19, -3.2], "As26": [4.38, -1.45, 1.54], "As10": [4.33, 1.53, -1.65], "O121": [1.32, -1.67, -4.42], "As27": [1.67, -4.41, 1.67], "O119": [1.71, -4.71, -3.29], "O251": [-0.6, -3.78, -4.94], "As12": [4.44, -4.35, -1.13]}}, "change of HSE06's formation energy in a cell of twice the area, eV": -0.07, "higher_forms_without_the_electronic_search": {"r²SCAN": [{"eV_higher": 0.37, "net_spin_moment_mu_B": 1, "new_bonds_angstrom": {"As9–As14": 2.54, "As9–As25": 2.53, "As9–As30": 2.5}, "broken_bonds_angstrom": {"In1–As9": 4.41, "Ga2–As9": 3.39, "As9–Ga18": 4.03}}, {"eV_higher": 0.49, "net_spin_moment_mu_B": 1, "new_bonds_angstrom": {"As9–As25": 2.46, "As9–As30": 2.47}, "broken_bonds_angstrom": {"In1–As9": 4.37, "Ga2–As9": 3.47, "As9–Ga18": 3.92}}]}}, {"charge": "+1", "formation_energy_eV": {"HSE06": 2.08, "HISS": 2.44, "r²SCAN": 2.45}, "in_HSE06": {"net_spin_moment_mu_B": 0, "atoms": [{"atom": "As9", "bonds_angstrom": {"As14": 2.448, "Ga18": 2.469, "Ga2": 2.506, "In1": 2.738}, "bond_angles_degrees": [94.6, 97.9, 108.5, 115.5, 116.3, 122.4], "iao_charge": -0.1, "iao_charge_in_the_clean_stack": -0.21}, {"atom": "As30", "bonds_angstrom": {"As14": 2.49, "Ga38": 2.503, "Ga22": 2.528, "In33": 2.655}, "bond_angles_degrees": [105.2, 109.2, 109.4, 110.3, 110.4, 112.2], "iao_charge": -0.05, "iao_charge_in_the_clean_stack": -0.17}, {"atom": "As25", "bonds_angstrom": {"As14": 2.494, "Ga34": 2.509, "Ga20": 2.562, "In35": 2.672}, "bond_angles_degrees": [104.0, 104.6, 107.9, 108.4, 112.1, 118.6], "iao_charge": -0.06, "iao_charge_in_the_clean_stack": -0.17}, {"atom": "As14", "bonds_angstrom": {"As9": 2.448, "As30": 2.49, "As25": 2.494}, "bond_angles_degrees": [100.1, 105.6, 106.5], "iao_charge": 0.15, "iao_charge_in_the_clean_stack": -0.2}, {"atom": "In3", "bonds_angstrom": {"O123": 2.122, "O128": 2.183, "As11": 2.849, "Ga24": 2.906}, "bond_angles_degrees": [68.3, 96.6, 99.7, 107.0, 116.7, 143.1], "iao_charge": 0.71, "iao_charge_in_the_clean_stack": 0.83}, {"atom": "Ga6", "bonds_angstrom": {"O117": 1.935, "O126": 1.94, "O165": 1.951, "As13": 2.5}, "bond_angles_degrees": [83.9, 97.3, 103.1, 110.8, 128.6, 134.8], "iao_charge": 0.92, "iao_charge_in_the_clean_stack": 0.69}, {"atom": "Ga24", "bonds_angstrom": {"As15": 2.456, "As32": 2.491, "As29": 2.597, "In3": 2.906}, "bond_angles_degrees": [88.6, 100.4, 101.3, 105.1, 114.2, 145.9], "iao_charge": 0.01, "iao_charge_in_the_clean_stack": 0.09}], "distances_across_the_defect_angstrom": {"As9–As14": 2.45, "As30–As14": 2.49, "As25–As14": 2.49, "As9–As25": 3.79, "As9–As30": 3.93, "As30–As25": 3.99}, "new_bonds_angstrom": {"In3–Ga24": 2.91, "Ga6–O165": 1.95, "As9–As14": 2.45, "As14–As25": 2.49, "As14–As30": 2.49}, "broken_bonds_angstrom": {"In3–As14": 4.3, "Ga6–As14": 5.23, "As14–Ga24": 4.08}, "largest_move_of_a_host_atom_angstrom": {"within 5 Å": 2.68, "beyond": 1.16}, "included_correction_for_periodic_images_eV": 0.04, "near_atoms_angstrom": {"As14": [0.05, 0.05, 0.01], "As9": [1.58, -1.5, -1.11], "As30": [-1.35, -1.36, 1.51], "As25": [1.65, 1.27, 1.48], "O118": [0.87, 0.74, -3.38], "Ga2": [2.5, 0.1, -2.8], "Ga22": [-2.77, -2.78, -0.03], "Ga38": [-2.84, 0.07, 2.92], "Ga24": [-2.67, 3.07, -0.22], "In35": [0.1, 2.87, 2.95], "Ga20": [3.01, 2.87, 0.01], "Ga18": [3.03, -2.85, 0.36], "In33": [0.12, -2.96, 3.05], "In3": [-1.02, 3.29, -2.59], "Ga34": [3.11, -0.06, 3.03], "In1": [0.44, -3.15, -2.96], "As29": [-4.09, 1.49, 1.28], "O126": [-1.51, -1.29, -4.11], "As11": [1.43, 4.12, -1.4], "As13": [-4.23, -1.39, -1.65], "As32": [-1.49, 4.4, 1.53], "H122": [3.48, -0.69, -3.74], "Ga6": [-3.35, -0.72, -3.89], "O123": [-1.08, 3.26, -4.72], "O117": [-4.11, 1.04, -4.15], "As15": [-4.43, 4.31, -1.4], "O128": [-1.98, 5.08, -3.4], "O165": [-3.92, -1.01, -5.73]}}, "change of HSE06's formation energy in a cell of twice the area, eV": -0.05, "higher_forms_without_the_electronic_search": {"HSE06": [{"eV_higher": 0.2, "net_spin_moment_mu_B": 0, "new_bonds_angstrom": {"As9–As14": 2.51, "As9–As25": 2.49, "Ga18–H122": 1.58, "O165–Al213": 2.08}, "broken_bonds_angstrom": {"In1–As9": 4.33, "Ga2–H122": 3.53, "As9–Ga18": 4.1}}], "r²SCAN": [{"eV_higher": 0.17, "net_spin_moment_mu_B": 0, "new_bonds_angstrom": {"As9–As14": 2.52, "As9–As25": 2.5, "Ga18–H122": 1.58}, "broken_bonds_angstrom": {"In1–As9": 4.28, "Ga2–H122": 3.52, "As9–Ga18": 4.09}}, {"eV_higher": 0.35, "net_spin_moment_mu_B": 0, "new_bonds_angstrom": {"Ga2–As14": 2.4, "In3–Ga24": 2.95, "Ga6–O165": 1.97, "As9–H122": 1.5, "As14–As25": 2.51, "As14–As30": 2.51}, "broken_bonds_angstrom": {"Ga2–As10": 3.92, "Ga2–H122": 3.07, "In3–As14": 3.99, "Ga6–As14": 5.55, "As14–Ga24": 3.13, "O165–Al213": 2.98}}, {"eV_higher": 0.65, "net_spin_moment_mu_B": 0, "new_bonds_angstrom": {"As9–As25": 2.5, "As9–As30": 2.55}, "broken_bonds_angstrom": {"In1–As9": 4.15, "Ga2–As9": 3.28}}, {"eV_higher": 0.69, "net_spin_moment_mu_B": 0, "new_bonds_angstrom": {"In3–Ga24": 2.87, "In3–O118": 2.1, "Ga6–O165": 1.96, "As9–As14": 2.47, "As14–As25": 2.49, "As14–As30": 2.52}, "broken_bonds_angstrom": {"Ga2–O118": 3.72, "In3–As14": 3.99, "Ga6–As14": 5.3, "As14–Ga24": 3.91, "O165–Al213": 2.98}}, {"eV_higher": 0.85, "net_spin_moment_mu_B": 0, "new_bonds_angstrom": {"As9–As25": 2.49, "As14–As25": 2.53, "As25–As30": 2.49, "Ga34–In35": 3.04}, "broken_bonds_angstrom": {"Ga20–As25": 4.68, "As25–Ga34": 4.07, "As25–In35": 3.59}}, {"eV_higher": 0.94, "net_spin_moment_mu_B": 0, "new_bonds_angstrom": {"In3–Ga6": 2.98, "As9–As14": 2.46, "As14–As25": 2.5, "As14–As30": 2.51}, "broken_bonds_angstrom": {"In3–As14": 4.06, "Ga6–As14": 4.08, "As14–Ga24": 4.57}}, {"eV_higher": 1.0, "net_spin_moment_mu_B": 0, "new_bonds_angstrom": {"As9–As30": 2.47, "As14–As30": 2.59, "As25–As30": 2.51}, "broken_bonds_angstrom": {"Ga22–As30": 4.41, "As30–In33": 3.63, "As30–Ga38": 4.01}}, {"eV_higher": 1.48, "net_spin_moment_mu_B": 0, "new_bonds_angstrom": {"As9–As25": 2.48, "As25–As30": 2.52}, "broken_bonds_angstrom": {"Ga20–As25": 4.44, "As25–Ga34": 2.83, "As25–In35": 3.95}}]}}, {"charge": "0", "formation_energy_eV": {"HSE06": 2.58, "HISS": 2.94, "r²SCAN": 2.64}, "in_HSE06": {"net_spin_moment_mu_B": 1, "atoms": [{"atom": "As9", "bonds_angstrom": {"H122": 1.515, "Ga2": 2.454, "Ga18": 2.48, "In1": 2.63}, "bond_angles_degrees": [90.2, 96.7, 100.6, 106.8, 115.6, 134.7], "iao_charge": -0.05, "iao_charge_in_the_clean_stack": -0.21}, {"atom": "As30", "bonds_angstrom": {"Ga38": 2.461, "Ga22": 2.465, "In33": 2.635}, "bond_angles_degrees": [109.9, 111.9, 117.0], "iao_charge": -0.04, "iao_charge_in_the_clean_stack": -0.17}, {"atom": "As25", "bonds_angstrom": {"Ga20": 2.489, "Ga34": 2.541, "In35": 2.668, "Ga2": 2.739}, "bond_angles_degrees": [90.7, 99.6, 106.4, 108.5, 119.3, 129.9], "iao_charge": -0.17, "iao_charge_in_the_clean_stack": -0.17}, {"atom": "As14", "bonds_angstrom": {"Ga2": 2.454, "Ga24": 2.491, "Ga6": 2.528, "In3": 2.639}, "bond_angles_degrees": [85.0, 100.1, 100.6, 105.6, 123.3, 131.8], "iao_charge": -0.17, "iao_charge_in_the_clean_stack": -0.2}, {"atom": "Ga2", "bonds_angstrom": {"O118": 1.875, "As9": 2.454, "As14": 2.454, "As25": 2.739}, "bond_angles_degrees": [84.6, 95.0, 98.4, 107.0, 140.9, 141.0], "iao_charge": 0.45, "iao_charge_in_the_clean_stack": 0.48}, {"atom": "As10", "bonds_angstrom": {"Ga20": 2.51, "In21": 2.593, "In7": 2.671}, "bond_angles_degrees": [92.5, 97.4, 118.1], "iao_charge": -0.28, "iao_charge_in_the_clean_stack": -0.21}, {"atom": "H122", "bonds_angstrom": {"As9": 1.515}, "iao_charge": 0.04, "iao_charge_in_the_clean_stack": -0.14}], "distances_across_the_defect_angstrom": {"As9–As25": 3.83, "As25–As14": 4.18, "As30–As14": 4.22, "As30–As25": 4.26, "As9–As30": 4.36, "As9–As14": 4.63}, "new_bonds_angstrom": {"Ga2–As14": 2.45, "Ga2–As25": 2.74, "As9–H122": 1.51}, "broken_bonds_angstrom": {"Ga2–As10": 4.0, "Ga2–H122": 2.89}, "largest_move_of_a_host_atom_angstrom": {"within 5 Å": 2.73, "beyond": 0.12}, "hirshfeld_spins": {"As30": 0.63}, "hyperfine_couplings_MHz": [{"atom": "As30", "isotope": "As-75", "isotropic": 90.6, "principal_values": [-120.8, -119.0, 511.7]}, {"atom": "In33", "isotope": "In-115", "isotropic": -140.6, "principal_values": [-149.0, -145.6, -127.2]}, {"atom": "Ga38", "isotope": "Ga-69", "isotropic": -70.5, "principal_values": [-74.8, -72.4, -64.3]}, {"atom": "As45", "isotope": "As-75", "isotropic": 34.8, "principal_values": [15.2, 16.8, 72.3]}], "localised_orbitals": [{"eV": 0.34, "spin": "down", "filling": 0.0, "share_on_the_near_atoms": 0.68, "largest_shares": {"As30": 0.52}}], "included_correction_for_periodic_images_eV": 0.0, "near_atoms_angstrom": {"Ga2": [0.47, 0.48, -1.24], "As25": [1.55, 1.29, 1.14], "As9": [1.59, -1.7, -1.25], "As14": [-1.77, 1.47, -1.38], "As30": [-1.65, -1.47, 1.65], "O118": [0.55, 0.85, -3.07], "H122": [2.74, -1.11, -2.05], "In35": [0.1, 2.79, 2.8], "Ga34": [2.92, -0.02, 2.84], "Ga22": [-2.89, -2.89, 0.06], "Ga6": [-2.86, -0.1, -3.03], "Ga20": [3.16, 2.76, -0.06], "Ga24": [-3.07, 2.88, 0.22], "Ga18": [2.98, -2.96, 0.37], "In33": [0.03, -2.94, 3.05], "Ga38": [-2.98, 0.02, 3.09], "O126": [-1.48, -1.15, -3.96], "In3": [-0.6, 3.33, -2.83], "In1": [0.41, -3.15, -3.11], "As10": [4.34, 1.32, -1.74], "In21": [5.9, 0.09, -0.08], "In7": [-5.45, 2.38, -3.07]}}, "change of HSE06's formation energy in a cell of twice the area, eV": -0.08, "higher_forms_without_the_electronic_search": {"HSE06": [{"eV_higher": 0.12, "net_spin_moment_mu_B": 1, "new_bonds_angstrom": {"As9–H122": 1.52}, "broken_bonds_angstrom": {"Ga2–H122": 2.78}}], "r²SCAN": [{"eV_higher": 0.1, "net_spin_moment_mu_B": 1, "new_bonds_angstrom": {"As9–H122": 1.52}, "broken_bonds_angstrom": {"Ga2–H122": 2.77}}, {"eV_higher": 0.63, "net_spin_moment_mu_B": 1, "new_bonds_angstrom": {"As9–As25": 2.49}, "broken_bonds_angstrom": {"In1–As9": 4.07}}, {"eV_higher": 0.92, "net_spin_moment_mu_B": 1, "new_bonds_angstrom": {"In3–Ga24": 2.92, "Ga6–O165": 1.98, "As9–As14": 2.44, "As14–As30": 2.45}, "broken_bonds_angstrom": {"In3–As14": 4.14, "Ga6–As14": 4.67, "As14–Ga24": 3.99, "O165–Al213": 2.98}}, {"eV_higher": 1.02, "net_spin_moment_mu_B": 1, "new_bonds_angstrom": {"In3–Ga24": 2.93, "As9–As14": 2.45, "As14–As25": 2.51, "As14–As30": 2.51}, "broken_bonds_angstrom": {"In3–As14": 4.22, "Ga6–As14": 4.25, "As14–Ga24": 4.12, "O165–Al213": 2.63}}, {"eV_higher": 1.26, "net_spin_moment_mu_B": 1, "new_bonds_angstrom": {"As9–As30": 2.43, "As25–As30": 2.48}, "broken_bonds_angstrom": {"Ga22–As30": 4.37, "As30–In33": 3.12, "As30–Ga38": 3.94}}, {"eV_higher": 1.55, "net_spin_moment_mu_B": 1, "new_bonds_angstrom": {"As9–As25": 2.66, "As25–As30": 2.55}, "broken_bonds_angstrom": {"Ga20–As25": 4.37, "As25–In35": 3.09}}]}}, {"charge": "−1", "formation_energy_eV": {"HSE06": 2.39, "HISS": 2.96, "r²SCAN": 2.28}, "in_HSE06": {"net_spin_moment_mu_B": 0, "atoms": [{"atom": "As9", "bonds_angstrom": {"H122": 1.515, "Ga2": 2.456, "Ga18": 2.479, "In1": 2.626}, "bond_angles_degrees": [92.8, 97.7, 100.9, 106.8, 114.0, 134.8], "iao_charge": -0.04, "iao_charge_in_the_clean_stack": -0.21}, {"atom": "As30", "bonds_angstrom": {"Ga22": 2.443, "Ga38": 2.444, "In33": 2.608}, "bond_angles_degrees": [98.7, 100.8, 104.7], "iao_charge": -0.24, "iao_charge_in_the_clean_stack": -0.17}, {"atom": "As25", "bonds_angstrom": {"Ga20": 2.489, "Ga34": 2.544, "In35": 2.666, "Ga2": 2.729}, "bond_angles_degrees": [91.5, 99.9, 106.6, 109.1, 118.5, 129.4], "iao_charge": -0.15, "iao_charge_in_the_clean_stack": -0.17}, {"atom": "As14", "bonds_angstrom": {"Ga2": 2.451, "Ga24": 2.488, "Ga6": 2.536, "In3": 2.621}, "bond_angles_degrees": [87.1, 100.3, 101.0, 107.2, 122.6, 130.4], "iao_charge": -0.15, "iao_charge_in_the_clean_stack": -0.2}, {"atom": "Ga2", "bonds_angstrom": {"O118": 1.888, "As14": 2.451, "As9": 2.456, "As25": 2.729}, "bond_angles_degrees": [83.9, 94.8, 96.6, 108.3, 140.0, 143.5], "iao_charge": 0.44, "iao_charge_in_the_clean_stack": 0.48}, {"atom": "As10", "bonds_angstrom": {"Ga20": 2.51, "In21": 2.596, "In7": 2.666}, "bond_angles_degrees": [92.3, 97.3, 117.8], "iao_charge": -0.29, "iao_charge_in_the_clean_stack": -0.21}, {"atom": "H122", "bonds_angstrom": {"As9": 1.515}, "iao_charge": 0.03, "iao_charge_in_the_clean_stack": -0.14}], "distances_across_the_defect_angstrom": {"As9–As25": 3.82, "As30–As25": 3.83, "As30–As14": 3.88, "As9–As30": 4.01, "As25–As14": 4.2, "As9–As14": 4.66}, "new_bonds_angstrom": {"Ga2–As14": 2.45, "Ga2–As25": 2.73, "As9–H122": 1.51}, "broken_bonds_angstrom": {"Ga2–As10": 4.04, "Ga2–H122": 2.95}, "largest_move_of_a_host_atom_angstrom": {"within 5 Å": 2.76, "beyond": 0.13}, "localised_orbitals": [{"eV": -0.57, "spin": "both", "filling": 1.0, "share_on_the_near_atoms": 0.37, "largest_shares": {"As30": 0.15, "As31": 0.05, "As16": 0.04, "As15": 0.04}}], "included_correction_for_periodic_images_eV": 0.05, "near_atoms_angstrom": {"Ga2": [0.44, 0.47, -1.2], "As30": [-1.36, -1.18, 1.37], "As25": [1.56, 1.29, 1.15], "As9": [1.62, -1.68, -1.25], "As14": [-1.77, 1.51, -1.4], "O118": [0.55, 0.82, -3.05], "H122": [2.77, -1.12, -2.06], "Ga22": [-2.77, -2.78, 0.18], "In35": [0.09, 2.78, 2.81], "Ga34": [2.91, -0.04, 2.85], "In33": [-0.11, -2.84, 2.94], "Ga38": [-2.87, -0.1, 2.97], "Ga6": [-2.88, -0.1, -3.03], "Ga20": [3.17, 2.76, -0.04], "Ga24": [-3.07, 2.87, 0.22], "Ga18": [2.98, -2.97, 0.38], "O126": [-1.48, -1.16, -3.96], "In1": [0.42, -3.17, -3.04], "In3": [-0.62, 3.38, -2.83], "As10": [4.35, 1.33, -1.73], "In21": [-5.93, 0.1, -0.08], "In7": [-5.45, 2.41, -3.05]}}, "change of HSE06's formation energy in a cell of twice the area, eV": -0.05, "higher_forms_without_the_electronic_search": {"r²SCAN": [{"eV_higher": 0.31, "net_spin_moment_mu_B": 0, "new_bonds_angstrom": {"As9–H122": 1.52}, "broken_bonds_angstrom": {"Ga2–H122": 2.76}}, {"eV_higher": 1.17, "net_spin_moment_mu_B": 0, "new_bonds_angstrom": {"As9–As25": 2.55}, "broken_bonds_angstrom": {"In1–As9": 3.77}}, {"eV_higher": 1.76, "net_spin_moment_mu_B": 0, "new_bonds_angstrom": {"In1–O126": 2.44, "In3–Ga24": 2.89, "As9–As14": 2.45, "As14–As25": 2.51, "As14–As30": 2.51}, "broken_bonds_angstrom": {"In3–As14": 4.16, "Ga6–As14": 4.1, "Ga6–O126": 2.51, "As14–Ga24": 4.13, "O165–Al213": 2.79}}, {"eV_higher": 2.11, "net_spin_moment_mu_B": 0, "new_bonds_angstrom": {"As25–As30": 2.6}, "broken_bonds_angstrom": {"Ga20–As25": 4.17}}]}}], "HSE06's levels beyond that range, without the electronic search, eV": {"−1/−2": 1.92, "−1/−3": 1.36}, "agreement_of_the_functionals": {"formation_energies_of_one_sign": "5 of 5"}, "run_times": ["r²SCAN relaxation in our DFT code, 82 runs (261 to 262 atoms): 170 to 2,916 s each on 16 vCPUs (AMD EPYC, AMD EPYC 9755, Intel Xeon, Intel Xeon 6975P-C, Intel Xeon Platinum 8259CL, Intel Xeon Platinum 8488C).", "search of the defect's forms with the learned potential PET-MAD, 2 runs (261 atoms): 282 to 485 s each on 16 vCPUs (Intel Xeon).", "r²SCAN single point with a search for lower states in our DFT code, 12 runs (261 to 262 atoms): 114 to 437 s each on 32 vCPUs (AMD EPYC, Intel Xeon).", "r²SCAN rough single points on the proposed forms in our DFT code, 8 runs (261 atoms): 147 to 854 s each on 16 vCPUs (AMD EPYC, Intel Xeon).", "relaxations with a learned potential, and not DFT, 14 runs (261 atoms): 7 to 19 s each on one shared H100.", "HSE06 relaxation in our DFT code, 10 runs (261 to 262 atoms): 289 to 1,127 s each on 32 vCPUs (AMD EPYC, AMD EPYC 9755, Intel Xeon).", "HSE06 single point with a search for lower states in our DFT code (262 atoms): 55 s on one H200.", "HSE06 single point with a search for lower states in our DFT code, 7 runs (261 atoms): 54 to 70 s each on one H100.", "HISS single point with a search for lower states in our DFT code, 6 runs (261 to 262 atoms): 68 to 74 s each on one H100.", "TASK single point with a search for lower states in our DFT code, 5 runs (261 atoms): 15 to 22 s each on one H100.", "TASK single point with a search for lower states in our DFT code (262 atoms): 143 s on 32 vCPUs (AMD EPYC).", "r²SCAN relaxation in our DFT code (262 atoms): 14 s on one H100.", "HSE06 relaxation in our DFT code (524 atoms): 81 s on one H200.", "HSE06 relaxation in our DFT code, 5 runs (523 atoms): 62 to 151 s each on one H100."]}